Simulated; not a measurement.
{"formula": "Ba6AsTe2I3", "space_group": "C2/m", "property": "plasma frequency and Fermi velocity", "method": {"name": "r²SCAN+rVV10", "program": "The DFT code and BoltzTraP2 26.3.1", "known_error": "In our tests on 28 metals, its plasma frequencies missed the measured ones by 13% in the median and were mostly too high, most of all in the magnets Fe and FeSn, at 1.7 and 2.6 times the measured."}, "notes": ["BoltzTraP2 interpolated the bands from 366 irreducible k-points. The sums over the Fermi surface are at 300 K, without spin–orbit coupling. The plasma frequency is Drude's, unscreened. All electrons are taken to have one mean free path λ, which isn't calculated. Correlations that make electrons heavier are left out."], "structure": {"cell": {"a": 8.522, "b": 14.704, "c": 8.492, "beta": 109.41}, "sites": [["Ba", "4i", 0.2401, 0, 0.7722], ["Ba", "8j", 0.2326, 0.1584, 0.2237], ["As", "2a", 0, 0, 0], ["Te", "4g", 0, 0.3343, 0], ["I", "2d", 0, 0.5, 0.5], ["I", "4h", 0, 0.1727, 0.5]], "relaxed_in": "r²SCAN+rVV10", "starting_structure": "a calculated one from the Alexandria database"}, "values": {"plasma_frequency_eV": 2.93, "rms_fermi_velocity_1e5_m_per_s": 6.14, "resistivity_times_mean_free_path_1e-16_ohm_m2": 36.1, "lowest_plasma_frequency_eV": 2.7, "highest_plasma_frequency_eV": 3.05, "resistivity_times_mean_free_path_along_best_axis_1e-16_ohm_m2": 33.7, "resistivity_times_mean_free_path_along_worst_axis_1e-16_ohm_m2": 40.6}, "ground_state": {"method": "r²SCAN+rVV10", "program": "dft", "energy_above_hull_meV_per_atom": 0, "magnetic_order": "none"}, "notes_on_the_results": {"notes": ["The plasma frequency is 3.05 eV along b, 3.02 at 17° from a and 2.70 at 17° from the normal to the ab plane, with a root mean square of 2.93. On their own k-mesh, these sums have 0.36 states per eV and atom at the Fermi level.", "The resistivity times λ is 33.7 × 10⁻¹⁶ Ω m² along b, 34.7 at 18° from a and 40.6 at 18° from the normal to the ab plane, with a harmonic mean of 36.1."]}, "run_times": {"this_property": ["r²SCAN+rVV10 single point with band energies, 5 runs (12 atoms, 96 k-points): from 16 s (bands at 140 k-points) to 77 s (bands at 366 k-points) on 16 vCPUs, summing to 3.0 min.", "BoltzTraP2, band interpolation and Boltzmann transport, 3 runs (12 atoms, 5 bands): from 3 s (366 irreducible k-points) to 4 s (140 irreducible k-points) on 4 vCPUs (AMD EPYC), summing to 11 s.", "Together these used 48 vCPU-minutes."]}}